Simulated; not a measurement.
{"formula": "CrPd9Te2", "space_group": "P4/mmm", "property": "magnetic ground state among collinear orders", "method": {"name": "r²SCAN", "program": "dft", "known_error": "On metals of V to Ni other than oxides and halides in our tests, it told rightly whether a magnet has a net moment or is an antiferromagnet in 82 of 96, made strong magnets' net moments 14% too large on average, and gave moments to 13 of 22 that have no magnetic order. Its competing phases and elements may have used any of our builds. Put on one zero, their energies agreed within 0.13 meV per atom in nine of ten, but about one magnetic run in fifty ended in another state."}, "notes": ["The moments are spins alone, and a site's is that within a sphere whose radius is about 0.4 of its atom's shortest bond.", "The values with spin–orbit coupling rest on a further run, with no atom moved and the spins started along c. All the others leave it out.", "Plain r²SCAN's moments in the antiferromagnetic metals that we tested were about right where the measured ones are large, but 1 to 2 μB too high where those are about 2 μB or less. Plain r²SCAN also gives moments, small or large, to many metals that have no magnetic order."], "caution": "Some of these results are doubtful; see the notes after them.", "values": {"magnetic_order": "antiferromagnetic", "kind_of_order_is_decided_in_this_method": true, "net_moment_μB_per_formula_unit": 0.0, "site_moments_μB": {"Cr": [3.54, -3.54]}, "with_spin_orbit": {"sizes_of_spin_moments_μB": {"Cr": 3.53}}, "without_it_on_the_same_k_points": {"sizes_of_spin_moments_μB": {"Cr": 3.54}}, "list_of_orders": [{"order": "spins opposed in all of the Cr–Cr pairs at 4.02 Å and none at 11.95 Å", "energy_meV_per_magnetic_atom": -35}, {"order": "the ground state's order (spins opposed in all of the Cr–Cr pairs at 4.02 Å and all at 11.95 Å)", "energy_meV_per_magnetic_atom": -34}, {"order": "spins opposed in half of the Cr–Cr pairs at 4.02 Å and none at 11.95 Å", "energy_meV_per_magnetic_atom": -10.8}, {"order": "spins opposed in half of the Cr–Cr pairs at 4.02 Å and all at 11.95 Å", "energy_meV_per_magnetic_atom": -10.8}, {"order": "parallel spins", "energy_meV_per_magnetic_atom": 0}]}, "structure": {"cell": {"a": 4.013, "c": 11.98}, "sites": [["Cr", "1a", 0, 0, 0], ["Pd", "1c", 0.5, 0.5, 0], ["Pd", "2e", 0, 0.5, 0.5], ["Pd", "2h", 0.5, 0.5, 0.3344], ["Pd", "4i", 0, 0.5, 0.1592], ["Te", "2g", 0, 0, 0.3216]], "relaxed_in": "r²SCAN", "starting_structure": "a calculated one from the Alexandria database"}, "ground_state": {"method": "r²SCAN", "program": "dft", "energy_above_hull_meV_per_atom": 75}, "notes_on_the_results": {"notes": ["By their coarse meshes of k-points, the list's energies can be several meV off.", "Spins are opposed in all of the Cr–Cr pairs at 4.01 Å and in none at 5.68 Å. The spins form alternating (111) layers, 2.8 Å apart.", "This is the lowest state found from six collinear starts. The list's distances and energies, per Cr, are from rougher runs with fewer k-points, on the structure relaxed from parallel spins. With the two compared states relaxed and with the full k-points, this state lies 32 meV per Cr below parallel spins. The order that is lowest in the list has no final run to set against this one, so the pattern of the opposed spins is in doubt. The list leaves out further states, from −4.1 up."]}}